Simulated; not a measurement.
{"formula": "ReHCl6", "space_group": "P-1", "property": "orbital make-up of the electronic states", "method": {"name": "r²SCAN+rVV10, with Löwdin's projections of the states", "program": "our DFT code", "known_error": "In our tests on 61 crystals, our DFT code and VASP agreed within 0.05 eV on a centre and 1 point on a share nine times in ten, but another choice of orbitals often changes a share by 10 to 60% of itself, and typically moves a centre by 0.1 eV, or by 0.3 for an early metal's d and 0.7 for a metal's p."}, "notes": ["Our DFT code projects the states on free atoms' orbitals, made orthogonal by Löwdin's method, and our own script averages over energy, so counts and shares are approximate.", "A shell's centre is the mean energy of the middle 80% of its filled states, over all its element's atoms, and its marks are the means around their 10% and 90% points. Its count includes its share of the bonds, so a formally empty shell has one too.", "Energies are from the valence-band top, and states are counted down to −12 eV, or −17 for Cl 3p. A shell may have gaps between its marks, so its centre is a mean and needn't be a level. Weight in a distant band can pull a mark far out, and the centre too.", "The shares of the highest filled and the lowest empty state are means over any states that are degenerate with them. Those within 0.3 eV can differ, since a flatter band nearby can outweigh that state.", "The rest of the states lies in shells that aren't named, such as most elements' outer s, or in no orbital, as between the atoms. Most metals' empty p shells aren't projected on, so their neighbours' counts and shares take in part of that weight.", "These states are calculated without spin–orbit coupling, which would split Re 5d.", "The remaining notes are on the crystal's structure and ground state.", "Without a U, the gap in r²SCAN+rVV10 of a compound with moments on an open d shell can be several times too narrow.", "The magnetic orders were compared without spin–orbit coupling, which is strong on Re, and can change which is lowest.", "r²SCAN+rVV10 can choose the wrong magnetic order, or give one to a crystal that really has none."], "structure": {"cell": {"a": 6.106, "b": 6.087, "c": 6.422, "alpha": 64.27, "beta": 65.58, "gamma": 59.19}, "sites": [["Re", "1a", 0, 0, 0], ["H", "1d", 0.5, 0, 0], ["Cl", "2i", 0.0923, 0.7722, 0.7501], ["Cl", "2i", 0.2275, 0.6124, 0.2448], ["Cl", "2i", 0.396, 0.0727, 0.7842]], "relaxed_in": "r²SCAN+rVV10", "starting_structure": "a calculated one from the Alexandria database"}, "values": {"filled_shells": {"Re 5d": {"electrons_per_atom": 4.8, "centre_eV": -3.73, "lower_mark_eV": -5.3, "upper_mark_eV": -0.2}, "H 1s": {"electrons_per_atom": 0.5, "centre_eV": -6.79, "lower_mark_eV": -7.1, "upper_mark_eV": -4.6}, "Cl 3p": {"electrons_per_atom": 5.3, "centre_eV": -2.91, "lower_mark_eV": -5.4, "upper_mark_eV": -1.2}}, "shares_within_0.3_eV_of_the_valence_band_top_percent": {"Cl 3p": 51, "Re 5d": 47, "the rest": 1}, "shares_within_0.3_eV_of_the_conduction_band_bottom_percent": {"Re 5d": 53, "Cl 3p": 45, "the rest": 2}, "shares_of_the_highest_filled_state_percent": {"Cl 3p": 54, "Re 5d": 45, "the rest": 1}, "shares_of_the_lowest_empty_state_percent": {"Re 5d": 56, "Cl 3p": 42, "the rest": 2}}, "ground_state": {"method": "r²SCAN+rVV10", "program": "our DFT code", "energy_above_hull_meV_per_atom": 15, "magnetic_order": "antiferromagnetic"}, "repeats": [{"of": "the analysis of the shells", "report": ["Our own script projected VASP's r²SCAN+rVV10 states of our DFT code's structure on free atoms' orbitals, made orthogonal by Löwdin's method, so counts and shares are approximate.", "Filled states per atom, of the shells that this analysis covers, with their centre, and in brackets their mean energies around the 10% and the 90% mark: Re 5d, 4.8 electrons at −3.72 eV (−5.25 to −0.16); H 1s, 0.5 electrons at −6.76 eV (−7.08 to −4.59); Cl 3p, 5.3 electrons at −2.87 eV (−5.36 to −1.20).", "Energies are from the valence-band top, and states are counted down to −12 eV, or −17 for Cl 3p. A shell may have gaps between its marks, and a little weight in a distant band can pull either one far out."]}, {"of": "the analysis of the band edges", "report": ["Our own script projected VASP's r²SCAN+rVV10 states of our DFT code's structure on free atoms' orbitals, made orthogonal by Löwdin's method, so counts and shares are approximate.", "States within 0.3 eV of the valence-band top: 52% Cl 3p and 47% Re 5d. The highest filled state itself is 54% Cl 3p and 45% Re 5d.", "States within 0.3 eV of the conduction-band bottom: 53% Re 5d and 45% Cl 3p. The lowest empty state itself is 56% Re 5d and 42% Cl 3p.", "The analysis covers only Re 5d, H 1s and Cl 3p, so any other shell, such as the s of Re, counts among the other orbitals, however large its part."]}], "run_times": {"this_property": ["Our DFT code, r²SCAN+rVV10 single point with density of states (16 atoms, 100 k-points, 486-point k-mesh for the density of states, spin-polarised): 32 s on 16 vCPUs (AMD EPYC)."]}}